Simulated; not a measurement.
{"formula": "BaPt3GeSi", "space_group": "Cmcm", "property": "Bader charges", "method": {"name": "r²SCAN, with Bader's analysis of the density", "program": "our DFT code", "known_error": "In our tests on over 100 crystals, our DFT code's and VASP's mean charges of an element differed by 0.01 e in the median, and by about 0.3 e at most, in perchlorates, where our DFT code's match a calculation with all the electrons."}, "notes": ["Sites are numbered by element in the order of the structure's list, and are given only where an element's atoms differ by 0.05 e or more.", "A Bader charge is not an oxidation state: in a salt it's usually smaller, and in an alloy it also counts how the atoms share the space.", "Our own script averages the atoms' charges, and gives any maximum of the density on a bond between two like atoms of a non-metal or metalloid to those atoms.", "Electrons between the atoms, as in an electride, count as an atom's unless the density has a maximum there.", "The values leave out spin–orbit coupling."], "structure": {"cell": {"a": 6.679, "b": 13.245, "c": 6.041}, "sites": [["Ba", "4c", 0, 0.2455, 0.25], ["Pt", "4c", 0, 0.7409, 0.25], ["Pt", "8e", 0.2194, 0, 0], ["Ge", "4c", 0, 0.5569, 0.25], ["Si", "4c", 0, 0.9155, 0.25]], "relaxed_in": "r²SCAN", "starting_structure": "a calculated one from the Alexandria database"}, "values": {"mean_charges_e": {"Ba": 1.41, "Pt": -1.15, "Ge": 0.49, "Si": 1.56}, "charges_of_unlike_sites_e": {"Pt1": -1.33, "Pt2": -1.07}, "mean_basin_volumes_Å3": {"Ba": 26.3, "Pt": 27.1, "Ge": 16.1, "Si": 10.0}}, "ground_state": {"method": "r²SCAN", "program": "our DFT code", "energy_above_hull_meV_per_atom": 78, "magnetic_order": "none"}, "run_times": {"this_property": ["Our DFT code, r²SCAN single point with Bader charges (12 atoms, 320 k-points): 2.2 min on 4 vCPUs (Intel Xeon)."]}}